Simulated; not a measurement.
{"material": "Fm-3m YP(100) on Pm-3n Nb₃Sn(100)", "family": "joints between two conductors", "design": {"substrate": "Nb3Sn", "film": "YP", "fit": 1}, "method": "One abrupt interface between two stoichiometric slabs in vacuum, at 0 K, with the film strained to the substrate. Indices are on the axes of each space group's standard setting. Each crystal was relaxed beforehand in r²SCAN+rVV10 in VASP. The learned potential PET-MAD ranked its faces and endings, and with D3 chose the arrangement, and but for magnetic metals and some other magnets set the film's thinning and inner displacements and each slab's far face, which DFT holds as they are. r²SCAN+rVV10 in our DFT code (PAW, 480 eV, dipole correction) relaxed up to 6 Å on each side of the interface, and the same atoms of each slab alone, for up to three pairs of endings. The values are those of the pair with the highest work of separation less the cost of its two cuts, which is the potential's less what the bare slabs gain in DFT.", "check_against_measurements": {"summary": "The works were compared with published values for 30 pairs. The 6 pairs of solid elements, whose values rest on estimated surface energies, were 0.27 J/m² off (root mean square), but the 24 of a metal on a carbide, nitride or boride, mostly measured as liquid drops and then raised by 28% (the median by which the solid metals' calculated surface energies exceed their liquids' measured surface tensions), were 1.3 J/m² too high on average, and their differences hardly beat predicting none (1.15 against 1.26 J/m²). The work functions of 41 faces, nearly all of elements, were 0.31 eV off, and 0.11 eV too low on average. Works between other compounds, and the distance, are unchecked. About a fifth of the library was added after this comparison: most of its magnets, ordered alloys and semimetals, every crystal of over 24 atoms, and those with Pr, Nd or a noble gas.", "properties": {"work of separation": {"bar": "missed, with an error in a change of 1.18 J/m², against a bar of 0.45 and 1.44 for predicting no change", "least_change_taken_as_resolved": "1.45 J/m²"}, "contact potential": {"bar": "missed, with an error in a change of 0.41 eV, against a bar of 0.30 and 0.82 for predicting no change", "least_change_taken_as_resolved": "0.45 eV"}}}, "warnings": ["Nothing tests how far the two crystals would react in time, or whether this interface could be grown. Other faces, endings or oxygen contents can give very different values."], "caution": "Some of these results are doubtful; see the notes after them.", "substrate": {"formula": "Nb3Sn", "space_group": "Pm-3n", "lattice_lengths_A": [5.291, 5.291, 5.291], "face": "(100)", "cells_in_the_ending": 1, "outer_planes_before_relaxing": "Nb, Nb₂Sn at 1.3 Å, Nb at 2.6 Å", "on_the_relaxed_bare_face": "each element's outermost atom lies at a depth of 0.0 Å for Nb and 1.0 Å for Sn", "bare_work_function_eV": 3.67}, "film": {"formula": "YP", "space_group": "Fm-3m", "lattice_lengths_A": [5.67, 5.67, 5.67], "face": "(100)", "cells_in_the_ending": 1, "outer_planes_before_relaxing": "YP, YP at 2.8 Å", "on_the_relaxed_bare_face": "each element's outermost atom lies at a depth of 0.0 Å for P and 0.1 Å for Y", "note": "The lattice lengths are the unstrained crystal's, and the bare levels the strained film's.", "bare_work_function_eV": 4.04}, "fit": "9 cells of YP(100) on 5 of Nb₃Sn(100), with [01-1] along [012], in 140.0 Å² and 190 atoms; the film is strained by −1.6% and −1.6% in the plane and +0.5% along its normal", "values": {"work_of_separation_J_per_m2": 1.89, "shortest_distance_across_A": 2.41, "contact_potential_eV": 0.37}, "standard_errors": {}, "definitions": {"work_of_separation_J_per_m2": "The energy to part the interface into two relaxed slabs, with the film still strained.", "shortest_distance_across_A": "The shortest distance between an atom of the substrate and one of the film.", "contact_potential_eV": "The film's work function less the substrate's, on the bare faces that join."}, "search": ["the learned potential PET-MAD, with D3's dispersion, relaxed 32 placings of 2 pairs of endings, and has a work of separation of 1.95 J/m² for this one", "Nb₃Sn ends, before relaxing and in one cell of its face, in Nb, Nb₂Sn at 1.3 Å, Nb at 2.6 Å", "YP ends, before relaxing and in one cell of its face, in YP, YP at 2.8 Å"], "other_endings": ["in the same DFT with Nb₃Sn ending in Nb₂Sn, Nb at 1.3 Å, Nb₂Sn at 2.6 Å, which ranks 0.21 J/m² behind: contact potential −0.12 eV and work of separation 1.72 J/m², with a bare work function of 4.16 eV for Nb₃Sn and P–Nb nearest across (its joined cell's furthest atom, of P, moved 0.89 Å)"], "bonding": "shortest distance across 2.41 Å (P–Nb, the film's atom first); contacts within 1.17 times their covalent radii and 0.7 Å of both atoms' shortest: P–Nb 10.0 per nm² at 2.41–2.89 Å, Y–Nb 7.1 per nm² at 2.83–3.60 Å, Y–Sn 1.4 per nm² at 3.42–3.45 Å", "structure": {"cell_A": [[5.291, 10.582, 0.0], [-10.582, 5.291, 0.0], [0.0, 0.0, 38.4]], "symbols": "Nb Nb Sn Nb Nb Nb Sn Nb Nb Nb Sn Nb Nb Nb Sn Nb Nb Nb Sn Nb Nb Nb Sn Nb Nb Nb Sn Nb Nb Nb Sn Nb Nb Nb Sn Nb Nb Nb Sn Nb Nb Nb Sn Nb Nb Nb Sn Nb Nb Nb Sn Nb Nb Nb Sn Nb Nb Nb Sn Nb Nb Nb Sn Nb Nb Nb Sn Nb Nb Nb Sn Nb Nb Nb Sn Nb Nb Nb Sn Nb Nb Nb Sn Nb Nb Nb Sn Nb Nb Nb Sn Nb Nb Nb Sn Nb Nb Nb Sn Nb Y P Y P Y P Y P Y P Y P Y P Y P Y P Y P Y P Y P Y P Y P Y P Y P Y P Y P Y P Y P Y P Y P Y P Y P Y P Y P Y P Y P Y P Y P Y P Y P Y P Y P Y P Y P Y P Y P Y P Y P Y P Y P Y P Y P Y P", "substrate_atoms": 100, "positions_from_the_learned_potential_A": [[-4.05, 5.28, 6.83], [-1.25, 5.28, 6.84], [-2.65, 7.93, 6.53], [-5.3, 7.93, 7.86], [-2.65, 6.61, 9.23], [-2.65, 9.26, 9.22], [-5.29, 5.29, 9.37], [-5.29, 7.93, 10.58], [-3.97, 5.29, 11.92], [-1.32, 5.29, 11.92], [-2.65, 7.94, 11.92], [-5.29, 7.95, 13.25], [-2.64, 6.63, 14.56], [-2.66, 9.23, 14.62], [-5.26, 5.32, 14.55], [-5.4, 7.96, 15.95], [-4.05, 5.17, 17.5], [-1.32, 5.4, 17.0], [-2.79, 7.87, 17.3], [-5.65, 7.25, 18.51], [-4.05, 10.57, 6.83], [-1.25, 10.57, 6.84], [-2.65, 13.22, 6.53], [-5.3, 13.22, 7.86], [-2.65, 11.9, 9.23], [-7.94, 3.97, 9.22], [-5.29, 10.58, 9.37], [-5.29, 13.22, 10.58], [-3.97, 10.58, 11.92], [-1.32, 10.58, 11.92], [-2.65, 13.23, 11.92], [-5.29, 13.23, 13.25], [-2.67, 11.88, 14.55], [-2.66, 14.55, 14.54], [-5.29, 10.57, 14.6], [-5.24, 13.19, 15.87], [-4.03, 10.53, 17.42], [-1.24, 10.52, 17.28], [-2.59, 13.16, 17.16], [-5.17, 13.27, 18.32], [-9.34, 5.28, 6.83], [-6.54, 5.28, 6.84], [-7.94, 7.93, 6.53], [-0.0, 2.64, 7.86], [-7.94, 6.61, 9.23], [-7.94, 9.26, 9.22], [-5.29, 15.87, 9.37], [-0.0, 2.64, 10.58], [-9.26, 5.29, 11.92], [-6.61, 5.29, 11.92], [-7.94, 7.94, 11.92], [-0.01, 2.6, 13.24], [-7.94, 6.63, 14.56], [-7.93, 9.26, 14.56], [-5.29, 15.86, 14.66], [-0.05, 2.65, 15.86], [-9.32, 5.23, 17.46], [-6.62, 5.27, 17.05], [-8.11, 7.98, 17.26], [-0.12, 3.49, 18.38], [1.24, 5.28, 6.83], [-6.54, 10.57, 6.84], [2.64, 7.93, 6.53], [-0.0, 7.93, 7.86], [2.64, 6.61, 9.23], [2.64, 9.26, 9.22], [0.0, 5.29, 9.37], [-0.0, 7.93, 10.58], [1.32, 5.29, 11.92], [-6.61, 10.58, 11.92], [2.65, 7.94, 11.92], [-0.0, 7.96, 13.22], [2.67, 6.63, 14.57], [2.65, 9.27, 14.57], [0.01, 5.28, 14.45], [0.01, 7.97, 15.86], [1.32, 5.41, 16.99], [-6.57, 10.59, 17.27], [2.74, 8.0, 17.28], [0.04, 8.02, 18.33], [1.24, 10.57, 6.83], [4.04, 10.57, 6.84], [-2.65, 2.64, 6.53], [-0.0, 13.22, 7.86], [2.64, 11.9, 9.23], [-2.65, 3.97, 9.22], [0.0, 10.58, 9.37], [-0.0, 13.22, 10.58], [1.32, 10.58, 11.92], [3.97, 10.58, 11.92], [-2.65, 2.65, 11.92], [-5.3, 2.66, 13.22], [-2.63, 1.32, 14.56], [-2.63, 3.97, 14.54], [-0.02, 10.59, 14.52], [-5.27, 2.64, 15.79], [1.32, 10.61, 17.09], [4.01, 10.68, 17.6], [-2.64, 2.67, 17.21], [-0.01, 13.08, 18.27], [-4.69, 8.54, 31.75], [-2.05, 9.42, 31.87], [-2.05, 9.42, 29.01], [-4.7, 8.54, 28.98], [-4.69, 8.54, 26.16], [-2.05, 9.42, 26.16], [-2.01, 9.45, 23.38], [-4.64, 8.57, 23.36], [-4.53, 8.73, 20.65], [-1.9, 9.43, 19.7], [-2.93, 12.07, 31.75], [-0.28, 12.95, 31.87], [-0.28, 12.95, 29.01], [-2.93, 12.07, 28.98], [-2.93, 12.07, 26.16], [-0.28, 12.95, 26.16], [-0.29, 12.95, 23.38], [-2.96, 12.05, 23.21], [-2.82, 12.06, 20.35], [-0.25, 12.97, 20.67], [-6.46, 5.01, 31.75], [-3.81, 5.9, 31.87], [-3.81, 5.89, 29.01], [-6.46, 5.01, 28.98], [-6.46, 5.01, 26.16], [-3.81, 5.89, 26.16], [-3.84, 5.88, 23.29], [-6.48, 5.0, 23.32], [-6.54, 4.96, 20.5], [-3.96, 5.94, 20.14], [-1.16, 6.78, 31.75], [1.48, 7.66, 31.87], [1.48, 7.66, 29.01], [-1.17, 6.78, 28.98], [-1.16, 6.77, 26.16], [1.48, 7.66, 26.16], [1.44, 7.64, 23.32], [-1.22, 6.79, 23.31], [-1.28, 6.61, 20.55], [1.32, 7.63, 20.55], [0.6, 10.31, 31.75], [3.24, 11.19, 31.87], [3.24, 11.19, 29.01], [0.6, 10.31, 28.98], [0.6, 10.3, 26.16], [3.24, 11.18, 26.16], [3.26, 11.2, 23.27], [0.61, 10.31, 23.3], [0.66, 10.38, 20.48], [3.33, 11.19, 20.25], [-2.93, 3.25, 31.75], [-0.28, 4.13, 31.87], [-0.28, 4.13, 29.01], [-2.93, 3.25, 28.98], [-2.93, 3.25, 26.16], [-0.28, 4.13, 26.16], [-0.27, 4.13, 23.4], [-2.93, 3.26, 23.29], [-2.91, 3.28, 20.44], [-0.26, 4.08, 20.71], [2.36, 5.01, 31.75], [-5.57, 11.19, 31.87], [-5.57, 11.19, 29.01], [2.36, 5.01, 28.98], [2.36, 5.01, 26.16], [-5.57, 11.18, 26.16], [-5.58, 11.19, 23.38], [2.38, 5.02, 23.26], [2.36, 5.0, 20.35], [-5.52, 11.14, 19.68], [4.13, 8.54, 31.75], [-3.81, 14.72, 31.87], [-3.81, 14.71, 29.01], [4.12, 8.54, 28.98], [4.13, 8.54, 26.16], [-3.81, 14.71, 26.16], [-3.83, 14.71, 23.28], [4.11, 8.53, 23.34], [3.92, 8.56, 20.64], [-3.92, 14.7, 20.12], [0.6, 1.49, 31.75], [-7.34, 7.66, 31.87], [-7.34, 7.66, 29.01], [0.6, 1.49, 28.98], [0.6, 1.48, 26.16], [-7.34, 7.66, 26.16], [-7.31, 7.67, 23.34], [0.62, 1.48, 23.33], [0.72, 1.47, 20.56], [-7.17, 7.7, 20.59]], "relaxed_positions_A": [[-4.05, 5.28, 6.83], [-1.25, 5.28, 6.84], [-2.65, 7.93, 6.53], [-5.3, 7.93, 7.86], [-2.65, 6.61, 9.23], [-2.65, 9.26, 9.22], [-5.29, 5.29, 9.37], [-5.29, 7.93, 10.58], [-3.97, 5.29, 11.92], [-1.32, 5.29, 11.92], [-2.65, 7.94, 11.92], [-5.28, 7.9, 13.26], [-2.65, 6.62, 14.53], [-2.64, 9.21, 14.6], [-5.25, 5.29, 14.56], [-5.42, 7.96, 15.96], [-3.99, 5.17, 17.68], [-1.3, 5.38, 16.99], [-2.8, 7.85, 17.22], [-5.68, 7.17, 18.52], [-4.05, 10.57, 6.83], [-1.25, 10.57, 6.84], [-2.65, 13.22, 6.53], [-5.3, 13.22, 7.86], [-2.65, 11.9, 9.23], [-7.94, 3.97, 9.22], [-5.29, 10.58, 9.37], [-5.29, 13.22, 10.58], [-3.97, 10.58, 11.92], [-1.32, 10.58, 11.92], [-2.65, 13.23, 11.92], [-5.29, 13.27, 13.24], [-2.69, 11.89, 14.55], [-2.66, 14.55, 14.57], [-5.29, 10.55, 14.56], [-5.26, 13.15, 15.87], [-4.03, 10.58, 17.3], [-1.27, 10.51, 17.35], [-2.6, 13.17, 17.17], [-5.2, 13.36, 18.35], [-9.34, 5.28, 6.83], [-6.54, 5.28, 6.84], [-7.94, 7.93, 6.53], [-0.0, 2.64, 7.86], [-7.94, 6.61, 9.23], [-7.94, 9.26, 9.22], [-5.29, 15.87, 9.37], [-0.0, 2.64, 10.58], [-9.26, 5.29, 11.92], [-6.61, 5.29, 11.92], [-7.94, 7.94, 11.92], [0.0, 2.62, 13.24], [-7.93, 6.62, 14.55], [-7.93, 9.23, 14.58], [-5.3, 15.86, 14.71], [-0.05, 2.66, 15.87], [-9.27, 5.21, 17.5], [-6.6, 5.26, 17.06], [-8.11, 7.95, 17.27], [-0.14, 3.48, 18.4], [1.24, 5.28, 6.83], [-6.54, 10.57, 6.84], [2.64, 7.93, 6.53], [-0.0, 7.93, 7.86], [2.64, 6.61, 9.23], [2.64, 9.26, 9.22], [0.0, 5.29, 9.37], [-0.0, 7.93, 10.58], [1.32, 5.29, 11.92], [-6.61, 10.58, 11.92], [2.65, 7.94, 11.92], [-0.01, 7.97, 13.23], [2.67, 6.64, 14.55], [2.66, 9.26, 14.57], [0.03, 5.3, 14.46], [-0.01, 7.98, 15.88], [1.34, 5.35, 17.0], [-6.58, 10.58, 17.23], [2.68, 7.96, 17.24], [0.0, 8.04, 18.38], [1.24, 10.57, 6.83], [4.04, 10.57, 6.84], [-2.65, 2.64, 6.53], [-0.0, 13.22, 7.86], [2.64, 11.9, 9.23], [-2.65, 3.97, 9.22], [0.0, 10.58, 9.37], [-0.0, 13.22, 10.58], [1.32, 10.58, 11.92], [3.97, 10.58, 11.92], [-2.65, 2.65, 11.92], [-5.29, 2.64, 13.23], [-2.67, 1.32, 14.54], [-2.58, 3.96, 14.55], [-0.04, 10.58, 14.54], [-5.28, 2.6, 15.82], [1.29, 10.6, 17.12], [3.99, 10.6, 17.64], [-2.65, 2.65, 17.21], [-0.01, 13.1, 18.32], [-4.75, 8.55, 31.83], [-2.11, 9.43, 31.95], [-2.11, 9.43, 29.09], [-4.76, 8.55, 29.06], [-4.75, 8.54, 26.24], [-2.11, 9.43, 26.24], [-2.08, 9.44, 23.5], [-4.71, 8.57, 23.4], [-4.63, 8.74, 20.7], [-1.96, 9.41, 19.72], [-2.99, 12.08, 31.83], [-0.34, 12.96, 31.95], [-0.34, 12.96, 29.09], [-2.99, 12.08, 29.06], [-2.99, 12.07, 26.24], [-0.34, 12.95, 26.24], [-0.34, 12.95, 23.46], [-3.01, 12.05, 23.26], [-2.89, 12.04, 20.42], [-0.32, 12.98, 20.71], [-6.52, 5.02, 31.83], [-3.87, 5.9, 31.95], [-3.87, 5.9, 29.09], [-6.52, 5.02, 29.06], [-6.52, 5.02, 26.24], [-3.87, 5.9, 26.24], [-3.9, 5.89, 23.39], [-6.54, 5.0, 23.38], [-6.6, 4.99, 20.61], [-4.0, 5.96, 20.24], [-1.23, 6.78, 31.83], [1.42, 7.67, 31.95], [1.42, 7.66, 29.09], [-1.23, 6.78, 29.06], [-1.22, 6.78, 26.24], [1.42, 7.66, 26.24], [1.39, 7.65, 23.4], [-1.27, 6.79, 23.38], [-1.35, 6.62, 20.63], [1.28, 7.64, 20.58], [0.54, 10.31, 31.83], [3.18, 11.19, 31.95], [3.18, 11.19, 29.09], [0.54, 10.31, 29.06], [0.54, 10.31, 26.24], [3.18, 11.19, 26.24], [3.2, 11.2, 23.38], [0.54, 10.32, 23.37], [0.59, 10.38, 20.59], [3.24, 11.18, 20.31], [-2.99, 3.26, 31.83], [-0.34, 4.14, 31.95], [-0.34, 4.14, 29.09], [-2.99, 3.26, 29.06], [-2.99, 3.25, 26.24], [-0.34, 4.13, 26.24], [-0.33, 4.13, 23.47], [-2.99, 3.26, 23.37], [-2.95, 3.26, 20.56], [-0.29, 4.1, 20.74], [2.3, 5.02, 31.83], [-5.63, 11.19, 31.95], [-5.63, 11.19, 29.09], [2.3, 5.02, 29.06], [2.3, 5.02, 26.24], [-5.63, 11.19, 26.24], [-5.63, 11.19, 23.5], [2.33, 5.03, 23.32], [2.33, 5.01, 20.45], [-5.55, 11.19, 19.68], [4.07, 8.55, 31.83], [-3.87, 14.72, 31.95], [-3.87, 14.72, 29.09], [4.06, 8.55, 29.06], [4.07, 8.54, 26.24], [-3.87, 14.72, 26.24], [-3.89, 14.7, 23.39], [4.06, 8.53, 23.4], [3.87, 8.58, 20.7], [-3.95, 14.68, 20.16], [0.54, 1.49, 31.83], [-7.4, 7.67, 31.95], [-7.4, 7.66, 29.09], [0.54, 1.49, 29.06], [0.54, 1.49, 26.24], [-7.4, 7.66, 26.24], [-7.38, 7.67, 23.4], [0.55, 1.47, 23.39], [0.63, 1.44, 20.63], [-7.25, 7.7, 20.61]], "largest_force_eV_per_A": 0.015}, "notes_on_the_results": {"warnings": ["YP has few states at its Fermi level, which its faces, strain or doping can therefore move, and it's calculated without spin–orbit coupling."]}, "run_times": ["structure search with the learned potential PET-MAD and D3 (190 atoms): 410 s on 16 vCPUs (AMD EPYC).", "r²SCAN+rVV10 relaxation of a slab in our DFT code, 5 runs (90 to 190 atoms): 91 to 1,923 s each on 16 vCPUs (Intel Xeon).", "r²SCAN+rVV10 single point of a slab in our DFT code, 2 runs (190 atoms): 401 to 545 s each on 60 vCPUs (AMD EPYC, Intel Xeon).", "r²SCAN+rVV10 single point of a slab in our DFT code, 3 runs (90 to 100 atoms): 114 to 364 s each on 16 vCPUs (Intel Xeon)."]}